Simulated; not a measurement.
{"formula": "Hg4SiSe6", "space_group": "Cc", "property": "refractive index and optical absorption", "method": {"name": "r²SCAN+rVV10 by independent particles, moved to HSE06's gap, without excitons, local fields, phonons or spin–orbit coupling", "program": "dft", "known_error": "In our tests on 54 crystals with direct gaps over 1.2 eV, it missed the refractive index measured below the gap by 3% on average, while Abbe numbers were about a quarter too high, and absorption near the edge was often only half the measured."}, "caution": "Some of these results are doubtful; see the notes after them.", "structure": {"cell": {"a": 12.873, "b": 7.449, "c": 12.806, "beta": 109.63}, "sites": [["Hg", "4a", 0, 0.0388, 0], ["Hg", "4a", 0.1195, 0.2992, 0.3468], ["Hg", "4a", 0.3047, 0.3855, 0.6949], ["Hg", "4a", 0.3204, 0.0862, 0.0205], ["Si", "4a", 0.0555, 0.2378, 0.7596], ["Se", "4a", 0.0968, 0.4813, 0.6731], ["Se", "4a", 0.1286, 0.279, 0.946], ["Se", "4a", 0.132, 0.0056, 0.2105], ["Se", "4a", 0.3142, 0.2634, 0.5043], ["Se", "4a", 0.3704, 0.2527, 0.2171], ["Se", "4a", 0.4296, 0.2476, 0.886]], "relaxed_in": "r²SCAN+rVV10", "starting_structure": "a measured one from the Crystallography Open Database"}, "values": {"refractive_index_at_long_wavelengths": 3.08, "electronic_permittivity": 9.49, "refractive_index_at_589_nm": 3.21, "refractive_index_at_589_nm_by_polarisation": {"at 34° from a": 3.12, "along b": 3.21, "at 53° from c": 3.3}, "birefringence_at_long_wavelengths": 0.107, "birefringence_at_589_nm": 0.182, "abbe_number": null, "onset_of_direct_absorption_at_1_per_μm_eV": 0.78, "onset_above_band_gap_eV": 0.05, "onset_of_direct_absorption_at_10_per_μm_eV": 2.3, "direct_absorption_at_589_nm_per_μm": 8.5, "efficiency_of_an_ideal_solar_cell_0.5_μm_thick_by_direct_absorption_percent": 23.0}, "ground_state": {"method": "r²SCAN+rVV10", "program": "dft", "energy_above_hull_meV_per_atom": 6, "magnetic_order": "none"}, "notes_on_the_results": {"notes": ["Every transition is moved up by 0.41 eV, which makes the least direct gap 0.73 eV, as in HSE06. That is also its band gap.", "The transition across r²SCAN+rVV10's least direct gap, at Γ, is allowed: its Kane energy 2|p|²/m is 1.93 eV, as a mean over polarisations.", "Some polarisation reaches 1 per μm at 0.74 eV, and at 0.93 eV all of them do, a spread of 0.19 eV. The first polarisation lies at 24° from c and the last along b, 90° apart.", "Up to 8 eV, the mean ε₂, smoothed by 0.1 eV, has peaks of 10 at 3.7 eV and 7.8 at 7.0 eV.", "Light of 589 nm lies above the direct gap, so the index there is the real part of a complex one, which we haven't tested and which can change fast with the wavelength. The mean index rises by 0.2675 from 656 to 486 nm, for an Abbe number of 8.3, which doesn't count, since the crystal absorbs at or near those wavelengths.", "Sunlight (AM1.5G) offers 58.9 mA/cm² above the band gap of 0.73 eV, of which a film 500 nm thick on a mirror, with no reflection at its front, absorbs 55.4. With only the radiative loss of a perfect absorber with that gap, a film's efficiency would be 23.0%. That is as uncertain as the absorption near the edge.", "The shift exceeds the gap that it corrects, so the strength of the absorption near the edge is uncertain. If p, d or f levels of Hg form a band edge, spin–orbit coupling mixes them, which can shrink the spread between polarisations.", "Spin–orbit coupling, which is left out, narrows the least direct gap by 0.08 eV, and may move the onsets by as much.", "The onsets share the error of HSE06's gap. In our tests on 27 semiconductors to which it gave under 1 eV, HSE06 missed the measured gap by 0.2 eV on average.", "The remaining notes are on the crystal's structure and ground state.", "The ground state's band edges weren't searched for again with spin–orbit coupling, so its gap with that may be too wide.", "In r²SCAN+rVV10, a gap as narrow as this crystal's is often half the real one, or less."]}, "run_times": {"this_property": ["HSE06 single point with band energies (22 atoms, 30 k-points, bands at 4 k-points): 79 s on 32 vCPUs (Intel Xeon).", "r²SCAN+rVV10 single point with independent-particle optics (22 atoms, 64 k-points, 284 bands, k·p interpolation between the k-points): 85 s on 16 vCPUs (AMD EPYC).", "r²SCAN+rVV10 single point with independent-particle optics (22 atoms, 64 k-points, 1 k-point for the optics, 28 empty bands): 56 s on 16 vCPUs (AMD EPYC).", "Together these used 80 vCPU-minutes."]}}